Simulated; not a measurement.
{"formula": "Ag8Zn2In", "space_group": "C2/m", "property": "Bader charges", "method": {"name": "r²SCAN, with Bader's analysis of the density", "program": "our DFT code", "known_error": "In our tests on over 100 crystals, our DFT code's and VASP's mean charges of an element differed by 0.01 e in the median, and by about 0.3 e at most, in perchlorates, where our DFT code's match a calculation with all the electrons."}, "notes": ["Sites are numbered by element in the order of the structure's list, and are given only where an element's atoms differ by 0.05 e or more.", "A Bader charge is not an oxidation state: in a salt it's usually smaller, and in an alloy it also counts how the atoms share the space.", "Our own script averages the atoms' charges, and gives any maximum of the density on a bond between two like atoms of a non-metal or metalloid to those atoms.", "Electrons between the atoms, as in an electride, count as an atom's unless the density has a maximum there."], "values": {"mean_charges_e": {"Ag": -0.13, "Zn": 0.3, "In": 0.45}, "charges_of_unlike_sites_e": {"Ag1": -0.12, "Ag2": -0.12, "Ag3": -0.18, "Ag4": -0.11}, "mean_basin_volumes_Å3": {"Ag": 17.8, "Zn": 13.7, "In": 18.1}}, "structure": {"cell": {"a": 14.619, "b": 4.106, "c": 6.561, "beta": 107.3}, "sites": [["Ag", "4i", 0.0989, 0, 0.4635], ["Ag", "4i", 0.1826, 0, 0.9197], ["Ag", "4i", 0.3534, 0, 0.7932], ["Ag", "4i", 0.453, 0, 0.2756], ["Zn", "4i", 0.2768, 0, 0.3559], ["In", "2a", 0, 0, 0]], "relaxed_in": "r²SCAN", "starting_structure": "a calculated one from the Alexandria database"}, "ground_state": {"method": "r²SCAN", "program": "our DFT code", "energy_above_hull_meV_per_atom": 13, "magnetic_order": "none"}, "run_times": {"this_property": ["Our DFT code, r²SCAN single point with Bader charges (11 atoms, 512 k-points): 25 s on 16 vCPUs (AMD EPYC)."]}}